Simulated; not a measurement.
{"formula": "HfSe2", "space_group": "P-3m1", "property": "point defect", "of": {"defect": "Ta on Hf's site"}, "method": {"name": "HSE06 supercell at one k-point, with the atoms relaxed from where r²SCAN+rVV10 left them after a search in PBEsol, and corrected for its size, with r²SCAN+rVV10's changes of energy in a larger supercell of 108 atoms", "program": "VASP 6.6.1, with our DFT code for the band gap and the permittivities, our DFT code for the step to the valence-band top and the gap's change on relaxing, and pydefect 0.10.1 for the correction", "known_error": "Twenty donors' levels were 0.13 eV from measured ones on average, but the eight deeper than 0.1 eV were 0.3 off and the worst 1.2; those tests had no larger supercell and no relaxation in the hybrid. Any check of this hybrid's levels against measurement, here or in the notes, used r²SCAN's step from the supercell's highest filled level to the valence-band top. None was repeated with the hybrid's own step, which is used here. That step is calculated in our DFT code, and is taken to be the same in VASP. VASP's relaxation of the perfect crystal in the hybrid isn't borne out by our DFT code, in which it raises the energy by 0.3 meV per atom, so its effect on the band edges is unsure."}, "notes": ["Charges from +1 to −1 were calculated, in a supercell of 54 atoms whose images lie 11.3 Å apart. There, at one mean-value k-point, away from Γ, VASP relaxed nine defect structures with PBEsol, and then, with r²SCAN+rVV10, the best at each charge that the defect held. A relaxation stops, often at its first step in the second functional, once it is predicted to gain under 4 meV more in the first or 8 meV in the second, and that gain is counted. One that runs out of steps may have up to 50 meV left. The size correction (after Kumagai and Oba) uses a static permittivity of 6 to 44 by axis.", "Where Ta has a partly filled d or f shell, its levels are less sure, since its starting structures and spins are r²SCAN's, and a hybrid too can misplace such a shell.", "Only the nearest neighbours are listed, so longer bonds may be left out.", "The remaining notes are on the crystal's structure and ground state.", "With spin–orbit coupling a gap in r²SCAN+rVV10 is usually too narrow, so it needn't be nearer the real one than the gap without."], "caution": "The crystal's structure or ground state is in some doubt; see the notes after the results.", "structure": {"cell": {"a": 3.752, "c": 6.207}, "sites": [["Hf", "1a", 0, 0, 0], ["Se", "2d", "1/3", "2/3", 0.2511]], "relaxed_in": "r²SCAN+rVV10", "starting_structure": "a calculated one from the Materials Project"}, "values": {"host_band_gap_eV": 1.18, "stable_charges": [1, 0], "transition_levels": [{"charges": "+1/0", "above_valence_band_eV": 0.77, "below_conduction_band_eV": 0.41}], "capture_of_a_carrier": {"charge_before": 0, "captures": "hole", "zero_phonon_line_eV": 0.77, "relaxation_energy_eV": 0.27, "mean_phonon_energy_meV": 21, "huang_rhys_factor": 12.9, "classical_barrier_to_nonradiative_capture_eV": 0.23, "emission_peak_if_radiative_eV": 0.5, "emission_width_at_300_K_eV": 0.28}}, "ground_state": {"method": "r²SCAN+rVV10", "program": "our DFT code", "energy_above_hull_meV_per_atom": 0, "magnetic_order": "none"}, "notes_on_the_results": {"notes": ["VASP then relaxed the perfect cell and four of the defect's structures in HSE06, on the same lattice but without dispersion forces. The perfect cell's atoms moved by up to 0.01 Å, which gained 0.02 eV, and the defect's structures were given the same moves beforehand. The valence-band top is the perfect cell's highest level, moved by HSE06's own step from its k-point to the true top. The gap of 1.18 eV is HSE06's by our DFT code on r²SCAN's structure, plus the 0.02 eV by which relaxing widened it in the crystal's own cell. These values leave out spin–orbit coupling, which narrows the ground state's gap by 0.18 eV. The step from the perfect cell's highest filled level to the valence-band top is 0.29 eV, by two HSE06 runs in our DFT code: the relaxed perfect supercell at its one k-point, and the crystal's own cell on a k-mesh, with its atoms given that part of the supercell's moves which keeps the crystal's symmetry. Having only one k-point shifts that level, usually downwards through the exact exchange, and counting the step from it cancels that error.", "With r²SCAN+rVV10, VASP also relaxed the states that are stable or nearly so in a larger supercell, of 108 atoms whose images lie 14.4 Å apart, and corrected them likewise. That changed their energies by −0.07 eV at +1, −0.01 eV at 0 and +0.03 eV at −1. HSE06 wasn't run in that cell, and its energies at those charges are given the same changes.", "As the Fermi level rises through the gap, the defect's charge goes from +1 to 0. (+1/0) lies 0.77 eV above the valence-band top and 0.41 eV below the conduction-band bottom. No negative state was found to be stable in the gap (though −1 misses by under 0.01 eV).", "Counting from the valence-band top, the study from r²SCAN+rVV10's energies, in HSE06's gap of 1.16 eV on r²SCAN's structure, has (+1/0) at 0.78 eV; (0/−1) at 1.06 eV.", "At a charge of +1, it has 6 Se at 2.58 Å, where Hf had 6 Se at 2.66 Å. At a charge of 0, with one unpaired electron and 70% of the atoms' spin on one Ta, it has 6 Se at 2.59 to 2.63 Å, where Hf had 6 Se at 2.66 Å.", "The defect's own relaxation in HSE06 gained 0.00 eV at +1, 0.01 eV at 0 and 0.02 eV at −1.", "At a charge of 0 the defect can capture a hole from the valence-band top, which frees 0.77 eV. The atoms then move, by 2.1 amu^½ Å in mass-weighted distance, and give 0.27 eV to phonons, so the emission peaks at 0.50 eV. Of that relaxation, 0.15 eV is the correction for the cell's size, mostly for the ions' polarisation beyond it. The motion and its forces are only those within the cell. By the forces that set off that motion, the phonons' mean energy is 21 meV, and so the Huang–Rhys factor is 13. That makes the band 0.18 eV wide at half its height in the cold, and 0.28 eV at 300 K. The two states' parabolas cross 0.23 eV up, which is the classical barrier to capture without light. Any error in HSE06's gap passes into these energies. Stiff modes rule the phonons' mean energy, so the Huang–Rhys factor is a lower bound. In our one test, HSE06 put the emission of C in GaN 0.6 eV too low.", "The remaining notes are on the crystal's structure and ground state.", "At its size, the gap in r²SCAN+rVV10 is typically 20 to 40% too narrow, by our tests, and can be under half the real one."]}, "run_times": {"this_property": ["Our DFT code, r²SCAN single point, 2 runs (3 atoms): 5 s (144 k-points) and 8 s (600 k-points) on 4 vCPUs (AMD EPYC).", "Our DFT code, r²SCAN single point with band energies, 4 runs (3 atoms): from 5 s (320 k-points, bands at 15 k-points) to 7 s (320 k-points, bands at 207 k-points) on 4 vCPUs (AMD EPYC), summing to 23 s.", "Our DFT code, HSE06 single point with band energies (3 atoms, 243 k-points, bands at 4 k-points): 40 s on 16 vCPUs (AMD EPYC).", "Our DFT code, r²SCAN DFPT Γ-point phonons, permittivity and Born charges with their ground state (3 atoms, 243 k-points, 1,125-point k-mesh for the density and further k-points of its own for the field's response): 58 s on 4 vCPUs (AMD EPYC).", "pydefect, finite-size charge corrections, 21 runs: 2 to 5 s each on 4 vCPUs, summing to 56 s.", "Our DFT code, HSE06 single point of the perfect supercell for the step to the valence-band top (54 atoms, 1 k-point): 33 s on 16 vCPUs (Intel Xeon).", "Our DFT code, HSE06 single point with band edges, on the relaxed atoms, for the step to the valence-band top (3 atoms, 256 k-points): 12 s on 16 vCPUs (Intel Xeon).", "Our DFT code, HSE06 single point with band edges for the step to the valence-band top (3 atoms, 256 k-points): 10 s on 16 vCPUs (Intel Xeon).", "Its runs, timed or not, include those on the perfect crystal, and the semilocal search for the defect's structures."]}}